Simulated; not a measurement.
{"formula": "Mg2HfIn3", "space_group": "Cmmm", "property": "electric field gradients and quadrupole couplings", "method": {"name": "r²SCAN", "program": "dft", "known_error": "In our tests on 74 crystals, 83 quadrupole couplings of various elements lay typically 10% from the measured ones, and within 25% four times in five, though small ones can be far off."}, "notes": ["The gradients are for atoms at rest. Vzz is the tensor's principal value of largest size. A coupling is the size of eQVzz/h, for the isotope's tabulated quadrupole moment Q (Stone, IAEA, INDC(NDS)-0833, 2021). A site's number counts its element's sites in the structure's order.", "Spin–orbit coupling is left out, which can move the gradients at and beside Hf and In. In our tests it moved some heavy elements' by next to nothing, and Bi's in Bi₂Se₃ by over half."], "caution": "Some of these results are doubtful; see the notes after them.", "structure": {"cell": {"a": 4.427, "b": 13.495, "c": 4.315}, "sites": [["Mg", "4i", 0, 0.333, 0], ["Hf", "2a", 0, 0, 0], ["In", "2c", 0.5, 0, 0.5], ["In", "4j", 0, 0.1662, 0.5]], "relaxed_in": "r²SCAN", "starting_structure": "a calculated one from the Alexandria database"}, "values": {"sites": {"Mg": {"Vzz_1e21_V_per_m2": -0.63, "asymmetry": 0.72, "isotope": "25Mg", "quadrupole_coupling_size_MHz": 3.04, "highest_NQR_line_MHz": 0.842}, "Hf": {"Vzz_1e21_V_per_m2": -6.26, "asymmetry": 0.18, "isotope": "177Hf", "quadrupole_coupling_size_MHz": 510, "highest_NQR_line_MHz": 109}, "In1": {"Vzz_1e21_V_per_m2": 16.4, "asymmetry": 0.59, "Vzz_axis": "along b", "isotope": "115In", "quadrupole_coupling_size_MHz": 306, "highest_NQR_line_MHz": 49.5}, "In2": {"Vzz_1e21_V_per_m2": 8.27, "asymmetry": 0.98, "isotope": "115In", "quadrupole_coupling_size_MHz": 154, "highest_NQR_line_MHz": 23.6}}}, "ground_state": {"method": "r²SCAN", "program": "dft", "energy_above_hull_meV_per_atom": 8, "magnetic_order": "none"}, "notes_on_the_results": {"notes": ["By Löwdin's projections, In1's p orbital along the axis of Vzz holds 0.68 electrons, and the two across it 0.91 each on average; In2's p orbital along the axis of Vzz holds 0.81 electrons, and the two across it 0.98 each on average. These counts move charge from anions to cations, so they compare only between sites with like neighbours, and to about 0.03 electron. In our tests such counts followed large changes of a gradient, but not always those of about 10%.", "At Mg and Hf, a coarser mesh of k-points may change the gradient by up to a quarter, or by 0.04 × 10²¹ V/m² where it is small.", "Where the asymmetry is near 1, Vzz's sign and axis say little."]}, "run_times": {"this_property": ["r²SCAN single point with electric field gradients, 2 runs (6 atoms): 10 s (1,536 k-points) and 18 s (3,200 k-points) on 16 vCPUs (AMD EPYC).", "r²SCAN single point (6 atoms, 672 k-points): 23 s on 4 vCPUs (AMD EPYC).", "Together these used 9.0 vCPU-minutes."]}}